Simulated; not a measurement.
{"series": "Grain boundaries in Ti (hcp): symmetric tilt about [1-100]", "what_changes": "the tilt angle, which is 0° on (0001)", "about": "These values are gathered from the members' own records, and the series may have further members that aren't given here. A pair of members is compared in the methods that have both. The methods disagree on it if two put it in opposite orders, each by more than any stated margin, and it's otherwise too close to tell if one is within that margin. Signs are counted likewise. A percentage is null where the mean size is within the margin. Agreement between methods doesn't show that they're right.", "quantities": [{"quantity": "the boundary's energy, in J/m²", "methods_and_checks": ["DFT at 0 K in the DFT code, on the lowest form that a search with potentials found, but for any that was set aside. r²SCAN relaxed it, and PBEsol and RPBE are single points, scaled to their own bulk volumes. The parted faces keep the boundary's repeat, with no larger reconstruction, and may keep part of the boundary. This sort missed its lab check, of clean boundaries in metals. The median of three of our higher-energy boundaries stood for a polycrystal. The energies were measured hot, and ours are at 0 K. Works of separation are unchecked."], "members": [{"member": "49°, (11-27)[1-100] symmetric tilt boundary", "note": "In our r²SCAN single points the ω phase lies about 15 meV an atom below hcp, so an ω-like core would be favoured. A lower candidate was set aside, since its grains had distorted to their middles or its relaxation hadn't ended. With all its atoms free, the cleaved cell's thin grains or its second boundary changed, and r²SCAN's work of separation was 3.41 J/m². So the half of it around that boundary was held, which can leave the work a few per cent high. The grains are distorted even in their middles (an atom's neighbours lie up to 0.21 Å from their places), so the two boundaries interact. 63% of the cell's atoms fit neither grain, so this is a wide layer, perhaps of another phase, whose energy needn't be a sharp boundary's and may depend on the cell.", "r²SCAN": 0.78, "PBEsol": 0.728, "RPBE": 0.756}, {"member": "56°, (11-26)[1-100] symmetric tilt boundary", "note": "In our r²SCAN single points the ω phase lies about 15 meV an atom below hcp, so an ω-like core would be favoured. Few or none of the search's random starts led straight to this form, so a lower one may well exist. The grains are distorted even in their middles (an atom's neighbours lie up to 0.14 Å from their places), so the two boundaries interact. ", "r²SCAN": 0.76, "PBEsol": 0.7, "RPBE": 0.693}, {"member": "65°, (11-25)[1-100] symmetric tilt boundary", "note": "In our r²SCAN single points the ω phase lies about 15 meV an atom below hcp, so an ω-like core would be favoured. Few or none of the search's random starts led straight to this form, so a lower one may well exist. With all its atoms free, the cleaved cell's thin grains or its second boundary changed, and r²SCAN's work of separation was 2.99 J/m². So the half of it around that boundary was held, which can leave the work a few per cent high. The grains are distorted even in their middles (an atom's neighbours lie up to 0.27 Å from their places), so the two boundaries interact. 59% of the cell's atoms fit neither grain, so this is a wide layer, perhaps of another phase, whose energy needn't be a sharp boundary's and may depend on the cell.", "r²SCAN": 0.673, "PBEsol": 0.635, "RPBE": 0.655}, {"member": "77°, (11-24)[1-100] symmetric tilt boundary", "note": "In our r²SCAN single points the ω phase lies about 15 meV an atom below hcp, so an ω-like core would be favoured. With all its atoms free, the cleaved cell's thin grains or its second boundary changed, and r²SCAN's work of separation was 3.32 J/m². So the half of it around that boundary was held, which can leave the work a few per cent high. The grains are distorted even in their middles (an atom's neighbours lie up to 0.14 Å from their places), so the two boundaries interact. 62% of the cell's atoms fit neither grain, so this is a wide layer, perhaps of another phase, whose energy needn't be a sharp boundary's and may depend on the cell.", "r²SCAN": 0.407, "PBEsol": 0.41, "RPBE": 0.436}, {"member": "93°, (11-23)[1-100] symmetric tilt boundary", "note": "In our r²SCAN single points the ω phase lies about 15 meV an atom below hcp, so an ω-like core would be favoured. With all its atoms free, the cleaved cell's thin grains or its second boundary changed, and r²SCAN's work of separation was 3.12 J/m². So the half of it around that boundary was held, which can leave the work a few per cent high. The grains are distorted even in their middles (an atom's neighbours lie up to 0.22 Å from their places), so the two boundaries interact. 60% of the cell's atoms fit neither grain, so this is a wide layer, perhaps of another phase, whose energy needn't be a sharp boundary's and may depend on the cell.", "r²SCAN": 0.694, "PBEsol": 0.677, "RPBE": 0.683}, {"member": "115°, (11-22)[1-100] symmetric tilt boundary", "note": "In our r²SCAN single points the ω phase lies about 15 meV an atom below hcp, so an ω-like core would be favoured. With all its atoms free, the cleaved cell's thin grains or its second boundary changed, and r²SCAN's work of separation was 3.97 J/m². So the half of it around that boundary was held, which can leave the work a few per cent high. The grains are distorted even in their middles (an atom's neighbours lie up to 0.21 Å from their places), so the two boundaries interact. 82% of the cell's atoms fit neither grain, so this is a wide layer, perhaps of another phase, whose energy needn't be a sharp boundary's and may depend on the cell.", "r²SCAN": 0.128, "PBEsol": 0.137, "RPBE": 0.202}, {"member": "129°, (22-43)[1-100] symmetric tilt boundary", "note": "In our r²SCAN single points the ω phase lies about 15 meV an atom below hcp, so an ω-like core would be favoured. 63% of the cell's atoms fit neither grain, so this is a wide layer, perhaps of another phase, whose energy needn't be a sharp boundary's and may depend on the cell.", "r²SCAN": 0.655, "PBEsol": 0.649, "RPBE": 0.643}, {"member": "145°, (11-21)[1-100] symmetric tilt boundary", "note": "In our r²SCAN single points the ω phase lies about 15 meV an atom below hcp, so an ω-like core would be favoured. Few or none of the search's random starts led straight to this form, so a lower one may well exist. The grains are distorted even in their middles (an atom's neighbours lie up to 0.14 Å from their places), so the two boundaries interact. ", "r²SCAN": 0.288, "PBEsol": 0.273, "RPBE": 0.292}, {"member": "162°, (22-41)[1-100] symmetric tilt boundary", "note": "In our r²SCAN single points the ω phase lies about 15 meV an atom below hcp, so an ω-like core would be favoured. With all its atoms free, the cleaved cell's thin grains or its second boundary changed, and r²SCAN's work of separation was 2.80 J/m². So the half of it around that boundary was held, which can leave the work a few per cent high. The grains are distorted even in their middles (an atom's neighbours lie up to 0.15 Å from their places), so the two boundaries interact. ", "r²SCAN": 0.636, "PBEsol": 0.586, "RPBE": 0.586}], "agreement": {"margin": 0.02, "all methods": {"on_each_member's_sign": {"agree": 9, "disagree": 0}, "on_each_pair's_order": {"agree": 32, "disagree": 0, "too_close_to_tell": 4}}, "PBEsol against r²SCAN": {"on_each_member's_sign": {"agree": 9, "disagree": 0}, "on_each_pair's_order": {"agree": 33, "disagree": 0, "too_close_to_tell": 3}, "mean_difference": -0.0251, "mean_absolute_difference_as_percent_of_the_mean_size": 5.0, "mean_absolute_difference_in_changes_between_members_as_percent_of_their_mean_size": 11.9}, "RPBE against r²SCAN": {"on_each_member's_sign": {"agree": 9, "disagree": 0}, "on_each_pair's_order": {"agree": 32, "disagree": 0, "too_close_to_tell": 4}, "mean_difference": -0.00833, "mean_absolute_difference_as_percent_of_the_mean_size": 5.8, "mean_absolute_difference_in_changes_between_members_as_percent_of_their_mean_size": 18.6}}}, {"quantity": "the work of separation, in J/m²", "methods_and_checks": ["DFT at 0 K in the DFT code, on the lowest form that a search with potentials found, but for any that was set aside. r²SCAN relaxed it, and PBEsol and RPBE are single points, scaled to their own bulk volumes. The parted faces keep the boundary's repeat, with no larger reconstruction, and may keep part of the boundary. This sort missed its lab check, of clean boundaries in metals. The median of three of our higher-energy boundaries stood for a polycrystal. The energies were measured hot, and ours are at 0 K. Works of separation are unchecked."], "members": [{"member": "49°, (11-27)[1-100] symmetric tilt boundary", "note": "In our r²SCAN single points the ω phase lies about 15 meV an atom below hcp, so an ω-like core would be favoured. A lower candidate was set aside, since its grains had distorted to their middles or its relaxation hadn't ended. With all its atoms free, the cleaved cell's thin grains or its second boundary changed, and r²SCAN's work of separation was 3.41 J/m². So the half of it around that boundary was held, which can leave the work a few per cent high. The grains are distorted even in their middles (an atom's neighbours lie up to 0.21 Å from their places), so the two boundaries interact. 63% of the cell's atoms fit neither grain, so this is a wide layer, perhaps of another phase, whose energy needn't be a sharp boundary's and may depend on the cell.", "r²SCAN": 3.56, "PBEsol": 3.97, "RPBE": 3.2}, {"member": "56°, (11-26)[1-100] symmetric tilt boundary", "note": "In our r²SCAN single points the ω phase lies about 15 meV an atom below hcp, so an ω-like core would be favoured. Few or none of the search's random starts led straight to this form, so a lower one may well exist. The grains are distorted even in their middles (an atom's neighbours lie up to 0.14 Å from their places), so the two boundaries interact. ", "r²SCAN": 3.55, "PBEsol": 3.98, "RPBE": 3.21}, {"member": "65°, (11-25)[1-100] symmetric tilt boundary", "note": "In our r²SCAN single points the ω phase lies about 15 meV an atom below hcp, so an ω-like core would be favoured. Few or none of the search's random starts led straight to this form, so a lower one may well exist. With all its atoms free, the cleaved cell's thin grains or its second boundary changed, and r²SCAN's work of separation was 2.99 J/m². So the half of it around that boundary was held, which can leave the work a few per cent high. The grains are distorted even in their middles (an atom's neighbours lie up to 0.27 Å from their places), so the two boundaries interact. 59% of the cell's atoms fit neither grain, so this is a wide layer, perhaps of another phase, whose energy needn't be a sharp boundary's and may depend on the cell.", "r²SCAN": 3.68, "PBEsol": 4.12, "RPBE": 3.32}, {"member": "77°, (11-24)[1-100] symmetric tilt boundary", "note": "In our r²SCAN single points the ω phase lies about 15 meV an atom below hcp, so an ω-like core would be favoured. With all its atoms free, the cleaved cell's thin grains or its second boundary changed, and r²SCAN's work of separation was 3.32 J/m². So the half of it around that boundary was held, which can leave the work a few per cent high. The grains are distorted even in their middles (an atom's neighbours lie up to 0.14 Å from their places), so the two boundaries interact. 62% of the cell's atoms fit neither grain, so this is a wide layer, perhaps of another phase, whose energy needn't be a sharp boundary's and may depend on the cell.", "r²SCAN": 3.77, "PBEsol": 4.15, "RPBE": 3.37}, {"member": "93°, (11-23)[1-100] symmetric tilt boundary", "note": "In our r²SCAN single points the ω phase lies about 15 meV an atom below hcp, so an ω-like core would be favoured. With all its atoms free, the cleaved cell's thin grains or its second boundary changed, and r²SCAN's work of separation was 3.12 J/m². So the half of it around that boundary was held, which can leave the work a few per cent high. The grains are distorted even in their middles (an atom's neighbours lie up to 0.22 Å from their places), so the two boundaries interact. 60% of the cell's atoms fit neither grain, so this is a wide layer, perhaps of another phase, whose energy needn't be a sharp boundary's and may depend on the cell.", "r²SCAN": 3.63, "PBEsol": 4.0, "RPBE": 3.23}, {"member": "115°, (11-22)[1-100] symmetric tilt boundary", "note": "In our r²SCAN single points the ω phase lies about 15 meV an atom below hcp, so an ω-like core would be favoured. With all its atoms free, the cleaved cell's thin grains or its second boundary changed, and r²SCAN's work of separation was 3.97 J/m². So the half of it around that boundary was held, which can leave the work a few per cent high. The grains are distorted even in their middles (an atom's neighbours lie up to 0.21 Å from their places), so the two boundaries interact. 82% of the cell's atoms fit neither grain, so this is a wide layer, perhaps of another phase, whose energy needn't be a sharp boundary's and may depend on the cell.", "r²SCAN": 4.15, "PBEsol": 4.45, "RPBE": 3.64}, {"member": "129°, (22-43)[1-100] symmetric tilt boundary", "note": "In our r²SCAN single points the ω phase lies about 15 meV an atom below hcp, so an ω-like core would be favoured. 63% of the cell's atoms fit neither grain, so this is a wide layer, perhaps of another phase, whose energy needn't be a sharp boundary's and may depend on the cell.", "r²SCAN": 3.6, "PBEsol": 3.92, "RPBE": 3.19}, {"member": "145°, (11-21)[1-100] symmetric tilt boundary", "note": "In our r²SCAN single points the ω phase lies about 15 meV an atom below hcp, so an ω-like core would be favoured. Few or none of the search's random starts led straight to this form, so a lower one may well exist. The grains are distorted even in their middles (an atom's neighbours lie up to 0.14 Å from their places), so the two boundaries interact. ", "r²SCAN": 3.92, "PBEsol": 4.19, "RPBE": 3.45}, {"member": "162°, (22-41)[1-100] symmetric tilt boundary", "note": "In our r²SCAN single points the ω phase lies about 15 meV an atom below hcp, so an ω-like core would be favoured. With all its atoms free, the cleaved cell's thin grains or its second boundary changed, and r²SCAN's work of separation was 2.80 J/m². So the half of it around that boundary was held, which can leave the work a few per cent high. The grains are distorted even in their middles (an atom's neighbours lie up to 0.15 Å from their places), so the two boundaries interact. ", "r²SCAN": 3.47, "PBEsol": 3.79, "RPBE": 3.07}], "agreement": {"margin": 0.04, "all methods": {"on_each_member's_sign": {"agree": 9, "disagree": 0}, "on_each_pair's_order": {"agree": 28, "disagree": 1, "too_close_to_tell": 7}}, "PBEsol against r²SCAN": {"on_each_member's_sign": {"agree": 9, "disagree": 0}, "on_each_pair's_order": {"agree": 28, "disagree": 1, "too_close_to_tell": 7}, "mean_difference": 0.36, "mean_absolute_difference_as_percent_of_the_mean_size": 9.7, "mean_absolute_difference_in_changes_between_members_as_percent_of_their_mean_size": 30.3}, "RPBE against r²SCAN": {"on_each_member's_sign": {"agree": 9, "disagree": 0}, "on_each_pair's_order": {"agree": 30, "disagree": 0, "too_close_to_tell": 6}, "mean_difference": -0.406, "mean_absolute_difference_as_percent_of_the_mean_size": 11.0, "mean_absolute_difference_in_changes_between_members_as_percent_of_their_mean_size": 25.6}}}, {"quantity": "the excess volume, in Å³/Å²", "methods_and_checks": ["DFT at 0 K in the DFT code, on the lowest form that a search with potentials found, but for any that was set aside. r²SCAN relaxed it, and PBEsol and RPBE are single points, scaled to their own bulk volumes. The parted faces keep the boundary's repeat, with no larger reconstruction, and may keep part of the boundary. This sort missed its lab check, of clean boundaries in metals. The median of three of our higher-energy boundaries stood for a polycrystal. The energies were measured hot, and ours are at 0 K. Works of separation are unchecked."], "members": [{"member": "49°, (11-27)[1-100] symmetric tilt boundary", "note": "In our r²SCAN single points the ω phase lies about 15 meV an atom below hcp, so an ω-like core would be favoured. A lower candidate was set aside, since its grains had distorted to their middles or its relaxation hadn't ended. With all its atoms free, the cleaved cell's thin grains or its second boundary changed, and r²SCAN's work of separation was 3.41 J/m². So the half of it around that boundary was held, which can leave the work a few per cent high. The grains are distorted even in their middles (an atom's neighbours lie up to 0.21 Å from their places), so the two boundaries interact. 63% of the cell's atoms fit neither grain, so this is a wide layer, perhaps of another phase, whose energy needn't be a sharp boundary's and may depend on the cell.", "r²SCAN": 0.0}, {"member": "56°, (11-26)[1-100] symmetric tilt boundary", "note": "In our r²SCAN single points the ω phase lies about 15 meV an atom below hcp, so an ω-like core would be favoured. Few or none of the search's random starts led straight to this form, so a lower one may well exist. The grains are distorted even in their middles (an atom's neighbours lie up to 0.14 Å from their places), so the two boundaries interact. ", "r²SCAN": 0.14}, {"member": "65°, (11-25)[1-100] symmetric tilt boundary", "note": "In our r²SCAN single points the ω phase lies about 15 meV an atom below hcp, so an ω-like core would be favoured. Few or none of the search's random starts led straight to this form, so a lower one may well exist. With all its atoms free, the cleaved cell's thin grains or its second boundary changed, and r²SCAN's work of separation was 2.99 J/m². So the half of it around that boundary was held, which can leave the work a few per cent high. The grains are distorted even in their middles (an atom's neighbours lie up to 0.27 Å from their places), so the two boundaries interact. 59% of the cell's atoms fit neither grain, so this is a wide layer, perhaps of another phase, whose energy needn't be a sharp boundary's and may depend on the cell.", "r²SCAN": 0.08}, {"member": "77°, (11-24)[1-100] symmetric tilt boundary", "note": "In our r²SCAN single points the ω phase lies about 15 meV an atom below hcp, so an ω-like core would be favoured. With all its atoms free, the cleaved cell's thin grains or its second boundary changed, and r²SCAN's work of separation was 3.32 J/m². So the half of it around that boundary was held, which can leave the work a few per cent high. The grains are distorted even in their middles (an atom's neighbours lie up to 0.14 Å from their places), so the two boundaries interact. 62% of the cell's atoms fit neither grain, so this is a wide layer, perhaps of another phase, whose energy needn't be a sharp boundary's and may depend on the cell.", "r²SCAN": 0.16}, {"member": "93°, (11-23)[1-100] symmetric tilt boundary", "note": "In our r²SCAN single points the ω phase lies about 15 meV an atom below hcp, so an ω-like core would be favoured. With all its atoms free, the cleaved cell's thin grains or its second boundary changed, and r²SCAN's work of separation was 3.12 J/m². So the half of it around that boundary was held, which can leave the work a few per cent high. The grains are distorted even in their middles (an atom's neighbours lie up to 0.22 Å from their places), so the two boundaries interact. 60% of the cell's atoms fit neither grain, so this is a wide layer, perhaps of another phase, whose energy needn't be a sharp boundary's and may depend on the cell.", "r²SCAN": 0.2}, {"member": "115°, (11-22)[1-100] symmetric tilt boundary", "note": "In our r²SCAN single points the ω phase lies about 15 meV an atom below hcp, so an ω-like core would be favoured. With all its atoms free, the cleaved cell's thin grains or its second boundary changed, and r²SCAN's work of separation was 3.97 J/m². So the half of it around that boundary was held, which can leave the work a few per cent high. The grains are distorted even in their middles (an atom's neighbours lie up to 0.21 Å from their places), so the two boundaries interact. 82% of the cell's atoms fit neither grain, so this is a wide layer, perhaps of another phase, whose energy needn't be a sharp boundary's and may depend on the cell.", "r²SCAN": 0.06}, {"member": "129°, (22-43)[1-100] symmetric tilt boundary", "note": "In our r²SCAN single points the ω phase lies about 15 meV an atom below hcp, so an ω-like core would be favoured. 63% of the cell's atoms fit neither grain, so this is a wide layer, perhaps of another phase, whose energy needn't be a sharp boundary's and may depend on the cell.", "r²SCAN": 0.15}, {"member": "145°, (11-21)[1-100] symmetric tilt boundary", "note": "In our r²SCAN single points the ω phase lies about 15 meV an atom below hcp, so an ω-like core would be favoured. Few or none of the search's random starts led straight to this form, so a lower one may well exist. The grains are distorted even in their middles (an atom's neighbours lie up to 0.14 Å from their places), so the two boundaries interact. ", "r²SCAN": -0.05}, {"member": "162°, (22-41)[1-100] symmetric tilt boundary", "note": "In our r²SCAN single points the ω phase lies about 15 meV an atom below hcp, so an ω-like core would be favoured. With all its atoms free, the cleaved cell's thin grains or its second boundary changed, and r²SCAN's work of separation was 2.80 J/m². So the half of it around that boundary was held, which can leave the work a few per cent high. The grains are distorted even in their middles (an atom's neighbours lie up to 0.15 Å from their places), so the two boundaries interact. ", "r²SCAN": 0.09}]}]}